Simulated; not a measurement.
{"material": "PtSSe (Se–Pt–S from the bottom) on HfS₂, parallel", "series": ["One layer on HfS₂, parallel, on a common lattice: the upper layer changes", "PtSSe (Se–Pt–S from the bottom) on one layer, parallel, on a common lattice: the lower layer changes"], "method": "Plane-wave PAW DFT in VASP, with static nuclei and a dipole correction, for a free-standing stack. It's relaxed in r²SCAN+rVV10 at 400 eV and 12×12 k-points, and again in each of rev-vdW-DF2, optB86b-vdW and LDA, on that method's own lattice. The layers are strained to one lattice, at which their tensions cancel, so there is no moiré. HSE06-D3(BJ) gives single points on the r²SCAN+rVV10 structures, at 350 eV and 9×9 k-points. Levels are generalised Kohn–Sham ones, on the mesh and the lines of symmetry, or for HSE06 on its mesh and at the main method's edges and valleys. Spin–orbit coupling is left out unless it's named, and starts with spin were tried in r²SCAN+rVV10. Each layer's type of structure is assumed, and it may never have been made in that form. The whole upper layer is shifted along the cell's long diagonal, and at each shift only its mean place in the plane is held. Each stacking keeps its symmetry, which in the hollows is threefold. Barriers and stresses are read from a Fourier series through those energies and slopes. Real bilayers switch by moving their walls, so the barrier gives no coercive field. The FFT grids are set by hand, so that compared runs share them, and VASP warns wherever one is under its accurate size.", "definitions": "In the eclipsed stacking the facing anions lie over each other, and the hollow ones are a third and two thirds of the cell's long diagonal from it. A stacking's letters are its planes' sites from the bottom, with capitals for the anions and a space between layers. Two layers are parallel if the sites run the same way from the first plane of each to its second. The binding energy is against the layers alone on the same lattice, per area of one interface, and a spacing is between the facing planes of atoms. The potential's step is the electrostatic potential in the vacuum above less that below, and so is positive where the dipole points up. An electron's vacuum level is that much higher below than above. The polarisation is the dipole per area, which is ε₀ times the step. The moved electrons are those that cross the middle of a gap as the layers are put together.", "known_errors": ["Against measurements, r²SCAN+rVV10's mean absolute error, as a share of their mean, is 16% for the steps of BN's and four dichalcogenides' parallel stacks of 2 to 6 layers (chiefly Wang et al., arXiv:2108.07659, and Cao et al., arXiv:2407.20303; 14 values, mostly too low; 18% in changes between like cases, with 13 of 16 the right way; mark met); 2.8% for a BN bilayer's steps up to 1.7 GPa (arXiv:2609.30491; 5 values, mostly too high; 13% in changes between like cases, with 10 of 10 the right way; mark met); 6% for the splittings at K between the layers of WSe₂ (2 values; 36% in changes between like cases, with 1 of 1 the right way; mark met); 7% for bilayers' shear modes (10 values, mostly too low; 29% in changes between like cases, with 4 of 4 the right way; mark met); 6% for their breathing modes (7 values, mostly too low; 48% in changes between like cases, with 5 of 5 the right way; mark met); 51% for a shear wall's width in WS₂ (Weston et al., arXiv:1911.12664, who don't define it; 1 value, too high; mark missed); 0.3% for hexagonal layers' lattice constants, against their bulk crystals' (11 values, mostly too high; 2.2% in changes between like cases, with 53 of 53 the right way; mark met); 1.6% for the distances between layers' middles, against their bulk crystals' (13 values, mostly too high; 3.4% in changes between like cases, with 67 of 67 the right way; mark met). The marks are our own, and were set beforehand.", "Barriers and binding energies weren't checked against measurements. In an early sample of these bilayers, the bridge's energy differs from the RPA's by 6% (40 cases, and 30% at worst) in r²SCAN+rVV10, and by 77% (40 cases, mostly above, and 124% at worst) in HSE06-D3(BJ). Neither the RPA nor HSE06-D3(BJ) has its own spacings, on which that energy depends steeply.", "The LDA has no long-range dispersion. Its binding energies in an early sample of bilayers differ from r²SCAN+rVV10's by 34% (144 cases, mostly below, and 50% at worst).", "In an early sample, Quantum ESPRESSO differs from VASP by 7% (47 cases, mostly below, and at worst −9.9 against +1.9 mV) in the step, and 11% (56 cases, mostly below, and 18% at worst) in the bridge's energy. Each such percentage is the sum of the differences' sizes over the sum of the values'. A later case can differ by more than the sample's worst.", "A Janus layer's own step differs between the codes through Quantum ESPRESSO's potentials, which were made for PBE. In one MoSSe layer its step is 11% under VASP's with PseudoDojo's and 5% over with SG15's, while harder potentials move VASP's by under 2%.", "Band edges and gaps weren't checked against measurements. These methods' gaps, HSE06's included, are usually under a free layer's quasiparticle gap."], "layers_from_the_bottom": [{"layer": "HfS₂", "structure": "octahedral (T)", "r²SCAN+rVV10": {"own_lattice_constant_A": 3.627, "strain_percent": -0.29, "size_of_its_own_step_V": 0.0}}, {"layer": "PtSSe (Se–Pt–S from the bottom)", "structure": "octahedral (T)", "r²SCAN+rVV10": {"own_lattice_constant_A": 3.607, "strain_percent": 0.28, "size_of_its_own_step_V": 0.737}}], "symmetry": "The two hollow stackings aren't related by symmetry, so they can differ in energy, and their dipoles needn't be opposite.", "lattice_constant_A": {"r²SCAN+rVV10": 3.617, "rev-vdW-DF2": 3.622, "optB86b-vdW": 3.619, "LDA": 3.58}, "binding_energy_in_the_lower_hollow_meV_per_A2": {"r²SCAN+rVV10": 17.88, "LDA": 13.16}, "stackings": {"first hollow": {"sites": "AbC AbC", "spacing_A": {"r²SCAN+rVV10": 3.072, "rev-vdW-DF2": 2.96, "optB86b-vdW": 2.967, "LDA": 2.787}, "potential's_step_mV": {"r²SCAN+rVV10": -743.8, "rev-vdW-DF2": -718.3, "optB86b-vdW": -713.7, "LDA": -669.8, "HSE06-D3(BJ)": -820.3}, "upward_force_left_on_the_upper_layer_eV_per_A_per_cell": {"HSE06-D3(BJ)": -0.124}, "electrons_moved_up_1e12_per_cm2": {"r²SCAN+rVV10": [0.46]}, "shear_mode_of_rigid_layers_per_cm": {"r²SCAN+rVV10": 15.9, "rev-vdW-DF2": 17.2, "optB86b-vdW": 17.1, "LDA": 19.7}, "breathing_mode_of_rigid_layers_per_cm": {"r²SCAN+rVV10": 27.8, "rev-vdW-DF2": 28.9, "optB86b-vdW": 28.7, "LDA": 31.7}, "gap_eV": {"r²SCAN+rVV10": 0.78, "rev-vdW-DF2": 0.491, "optB86b-vdW": 0.493, "LDA": 0.389, "HSE06": 1.197}, "valence_and_conduction_edges_against_the_vacuum_above_eV": {"r²SCAN+rVV10": [-6.664, -5.883], "rev-vdW-DF2": [-6.559, -6.068], "optB86b-vdW": [-6.517, -6.025], "LDA": [-6.5, -6.111], "HSE06": [-6.973, -5.776]}, "their_places": {"r²SCAN+rVV10": ["0.41 of the way from Γ to K, with 2% and 98% on the layers from the bottom", "M, with 99% and 1% on the layers from the bottom"], "rev-vdW-DF2 with spin–orbit coupling": ["0.41 of the way from Γ to K, with 1% and 99% on the layers from the bottom", "M, with 99% and 1% on the layers from the bottom"], "HSE06": ["0.41 of the way from Γ to K, with 3% and 97% on the layers from the bottom", "M, with 100% and 0% on the layers from the bottom"]}}, "second hollow": {"sites": "AbC BcA", "energy_over_the_first_hollow_meV_per_cell": {"r²SCAN+rVV10": 10.85, "optB86b-vdW": 17.02, "LDA": 26.05, "HSE06-D3(BJ)": 24.03}, "spacing_A": {"r²SCAN+rVV10": 3.177, "rev-vdW-DF2": 3.098, "optB86b-vdW": 3.101, "LDA": 2.972}, "potential's_step_mV": {"r²SCAN+rVV10": -706.9, "rev-vdW-DF2": -673.6, "optB86b-vdW": -673.6, "LDA": -600.9, "HSE06-D3(BJ)": -771.9}, "upward_force_left_on_the_upper_layer_eV_per_A_per_cell": {"HSE06-D3(BJ)": -0.119}, "electrons_moved_up_1e12_per_cm2": {"r²SCAN+rVV10": [-0.73]}, "shear_mode_of_rigid_layers_per_cm": {"r²SCAN+rVV10": 12.5, "rev-vdW-DF2": 12.2, "optB86b-vdW": 12.2, "LDA": 12.2}, "breathing_mode_of_rigid_layers_per_cm": {"r²SCAN+rVV10": 28.2, "rev-vdW-DF2": 28.5, "optB86b-vdW": 28.5, "LDA": 29.7}, "gap_eV": {"r²SCAN+rVV10": 0.828, "rev-vdW-DF2": 0.545, "rev-vdW-DF2 with spin–orbit coupling": 0.419, "optB86b-vdW": 0.537, "LDA": 0.483, "HSE06": 1.253}, "valence_and_conduction_edges_against_the_vacuum_above_eV": {"r²SCAN+rVV10": [-6.666, -5.838], "rev-vdW-DF2": [-6.558, -6.012], "rev-vdW-DF2 with spin–orbit coupling": [-6.426, -6.007], "optB86b-vdW": [-6.511, -5.974], "LDA": [-6.509, -6.026], "HSE06": [-6.974, -5.721]}, "their_places": {"r²SCAN+rVV10": ["0.41 of the way from Γ to K, with 1% and 99% on the layers from the bottom", "M, with 99% and 1% on the layers from the bottom"], "rev-vdW-DF2 with spin–orbit coupling": ["0.41 of the way from Γ to K, with 0% and 100% on the layers from the bottom", "M, with 99% and 1% on the layers from the bottom"], "HSE06": ["Γ, with 0% and 100% on the layers from the bottom", "M, with 100% and 0% on the layers from the bottom"]}}, "bridge": {"sites": "midway between the hollows", "energy_over_the_first_hollow_meV_per_cell": {"r²SCAN+rVV10": 20.02, "LDA": 30.68, "HSE06-D3(BJ)": 37.3}, "spacing_A": {"r²SCAN+rVV10": 3.23, "LDA": 3.003}, "potential's_step_mV": {"r²SCAN+rVV10": -705.1, "LDA": -597.4, "HSE06-D3(BJ)": -776.9}, "upward_force_left_on_the_upper_layer_eV_per_A_per_cell": {"HSE06-D3(BJ)": -0.116}}, "eclipsed": {"sites": "AbC CaB", "energy_over_the_first_hollow_meV_per_cell": {"r²SCAN+rVV10": 75.82, "optB86b-vdW": 80.55, "LDA": 80.7, "HSE06-D3(BJ)": 133.84}, "spacing_A": {"r²SCAN+rVV10": 3.714, "rev-vdW-DF2": 3.614, "optB86b-vdW": 3.614, "LDA": 3.527}, "potential's_step_mV": {"r²SCAN+rVV10": -645.8, "rev-vdW-DF2": -605.6, "optB86b-vdW": -607.9, "LDA": -518.7, "HSE06-D3(BJ)": -718.4}, "upward_force_left_on_the_upper_layer_eV_per_A_per_cell": {"HSE06-D3(BJ)": -0.101}}}, "sliding_between_the_hollows": {"change_in_the_step_from_the_first_to_the_second_mV": {"r²SCAN+rVV10": 36.9, "rev-vdW-DF2": 44.6, "optB86b-vdW": 40.1, "LDA": 68.8, "HSE06-D3(BJ)": 48.4}, "half_the_change_in_polarisation_pC_per_m": {"r²SCAN+rVV10": 0.163, "rev-vdW-DF2": 0.198, "optB86b-vdW": 0.177, "LDA": 0.305, "HSE06-D3(BJ)": 0.214}, "methods_agree_on_that_change's_sign": "yes", "methods_agree_on_the_lower_hollow": "yes", "barrier_from_the_lower_hollow_meV_per_cell": {"r²SCAN+rVV10": 20.3, "LDA": 32.24}, "barrier_from_the_lower_hollow_meV_per_A2": {"r²SCAN+rVV10": 1.792, "LDA": 2.904}, "barrier_from_the_higher_hollow_meV_per_cell": {"r²SCAN+rVV10": 9.46, "LDA": 6.19}, "largest_shear_stress_out_of_the_lower_hollow_MPa": {"r²SCAN+rVV10": 406.0, "optB86b-vdW": 472.0, "LDA": 627.0}}, "r²SCAN+rVV10_along_the_long_diagonal": {"shift_from_the_eclipsed_stacking_A": [0.0, 1.044, 2.088, 2.61, 3.132, 3.654, 4.176, 5.22], "energy_meV_per_cell": [75.82, 48.73, 0.0, 10.61, 20.02, 16.89, 10.85, 49.66], "spacing_A": [3.714, 3.452, 3.072, 3.147, 3.23, 3.217, 3.177, 3.465], "potential's_step_mV": [-645.8, -666.0, -743.8, -722.5, -705.1, -703.4, -706.9, -666.9]}, "r²SCAN+rVV10_structure_in_the_first_hollow": {"cell_A": [[3.1321, -1.8083, 0.0], [3.1321, 1.8083, 0.0], [0.0, 0.0, 23.0]], "fractional_positions": {"S": "0.0000 0.0000 0.3147; 0.6667 0.6667 0.4402; 0.6667 0.6667 0.6853", "Hf": "0.3333 0.3333 0.3774", "Se": "0.0000 0.0000 0.5738", "Pt": "0.3333 0.3333 0.6321"}}, "run_times": ["r²SCAN+rVV10 relaxation in VASP, 13 runs (3 to 6 atoms): 53 to 604 s each on 8 vCPUs (AMD EPYC, Intel Xeon).", "r²SCAN+rVV10 relaxation in VASP, 8 runs (3 to 6 atoms): 103 to 770 s each on 16 vCPUs (AMD EPYC).", "r²SCAN+rVV10 single point and bands in VASP, 2 runs (6 atoms): 284 to 323 s each on 16 vCPUs (AMD EPYC, Intel Xeon).", "r²SCAN+rVV10 single points in VASP, 2 runs (6 atoms): 1,012 to 1,129 s each on 8 vCPUs (AMD EPYC, Intel Xeon).", "rev-vdW-DF2 relaxation in VASP, 18 runs (3 to 6 atoms): 31 to 1,383 s each on 8 vCPUs (AMD EPYC).", "rev-vdW-DF2 single point and bands in VASP, 2 runs (6 atoms): 121 to 215 s each on 8 vCPUs (AMD EPYC, Intel Xeon).", "rev-vdW-DF2 single point and bands with spin–orbit coupling in VASP, 2 runs (6 atoms): 519 to 587 s each on 16 vCPUs (AMD EPYC).", "rev-vdW-DF2 single points in VASP, 2 runs (6 atoms): 423 to 1,062 s each on 8 vCPUs (AMD EPYC, Intel Xeon).", "optB86b-vdW relaxation in VASP, 18 runs (3 to 6 atoms): 41 to 923 s each on 8 vCPUs (AMD EPYC, Intel Xeon).", "optB86b-vdW single point and bands in VASP, 2 runs (6 atoms): 129 to 182 s each on 8 vCPUs (AMD EPYC).", "optB86b-vdW single points in VASP, 2 runs (6 atoms): 415 to 1,174 s each on 8 vCPUs (AMD EPYC).", "LDA relaxation in VASP, 18 runs (3 to 6 atoms): 16 to 1,518 s each on 8 vCPUs (AMD EPYC, Intel Xeon).", "LDA single point and bands in VASP, 2 runs (6 atoms): 220 to 257 s each on 8 vCPUs (AMD EPYC, Intel Xeon).", "LDA single points in VASP, 2 runs (6 atoms): 315 to 320 s each on 8 vCPUs (AMD EPYC, Intel Xeon).", "HSE06-D3(BJ) single point in VASP, 4 runs (6 atoms): 835 to 1,825 s each on 32 vCPUs (AMD EPYC, Intel Xeon).", "r²SCAN+rVV10 single points with spin in VASP, 2 runs (6 atoms): 654 to 705 s each on 8 vCPUs (AMD EPYC).", "r²SCAN+rVV10 single points of the layers, together and alone, in VASP, 2 runs (6 atoms): 343 to 361 s each on 8 vCPUs (Intel Xeon)."]}